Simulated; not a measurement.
{"formula": "Ni5GaSb", "space_group": "P4/mmm", "property": "band gap", "method": {"name": "HSE06, without phonons or spin–orbit coupling, but for the values that name the coupling", "program": "dft", "known_error": "In our tests HSE06 closed several narrow gaps, of up to 0.3 eV, and an optical one of 0.75 eV. A zero can also be false where the real crystal has a lower symmetry."}, "structure": {"cell": {"a": 3.616, "c": 6.924}, "sites": [["Ni", "1a", 0, 0, 0], ["Ni", "4i", 0, 0.5, 0.2435], ["Ga", "1c", 0.5, 0.5, 0], ["Sb", "1b", 0, 0, 0.5]], "relaxed_in": "r²SCAN", "starting_structure": "a calculated one from the Open Quantum Materials Database"}, "values": {"band_gap_eV": 0.0, "band_gap_with_spin_orbit_eV": 0.0}, "ground_state": {"method": "r²SCAN", "program": "dft", "energy_above_hull_meV_per_atom": 47, "band_gap_eV": 0.0, "band_gap_with_spin_orbit_eV": 0.0, "magnetic_order": "none"}, "notes_on_the_results": {"notes": ["When HSE06 is made self-consistent with spin–orbit coupling, there is still no gap."]}, "run_times": {"this_property": ["HSE06 single point with band energies (7 atoms, 216 k-points, bands at 6 k-points): 17 s on 16 vCPUs (AMD EPYC).", "r²SCAN+SOC single point with band energies (7 atoms, 294 k-points, with a search for the band edges over many further k-points): 9 s on 16 vCPUs (AMD EPYC).", "HSE06+SOC single point with band energies (7 atoms, 216 k-points, bands at 2 k-points): 2.8 min on 16 vCPUs (AMD EPYC).", "Together these used 52 vCPU-minutes."]}}